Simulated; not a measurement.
{"material": "amorphous W₅₀Zr₅₀", "family": "amorphous metals", "design": {"base": "Zr", "second": "W", "second_percent": 50, "third": null, "third_percent": 0, "fourth": null, "fourth_percent": 0}, "nominal_atomic_percent": {"W": 50.0, "Zr": 50.0}, "method": "One cell of this glass, which learned potentials quenched from the melt and DFT then relaxed. One cell's values scatter about the glass's. So fast a quench leaves more disorder than a real glass has, and the composition may really crystallise or unmix. VASP then calculated the cells in r²SCAN at one k-point, without spin. A cell counts as relaxed if no force is over 0.15 eV/Å. For the moduli, our DFT code relaxed the atoms of this cell further, to a tolerance of 0.01 eV/Å, in r²SCAN at one k-point, at VASP's volume and with spin treated as in VASP. No atom moved by more than 0.03 Å. Our DFT code then relaxed the atoms again under each of six strains, at ±1%. A cell gives no moduli if an atom then moves by over 0.15 Å. One k-point is coarse for a metal, so a finer mesh could move the moduli either way. The moduli are Voigt's averages, an upper bound. Neighbours are counted within the mean of their solid-angle shells, and their means are over the atoms. The mean bond length averages each kind of bond's median. The formation energy is from the elements' crystals and molecules, whose runs had their own cutoff and k-meshes, with no correction.", "check_against_measurements": {"summary": "Against measurements on amorphous metals, this method's mean error, and its root-mean-square error in a change, were: density 3% high and 9% (31 cases); Young's modulus 9% low and 17% (58 cases, and 2 with no value). Over amorphous materials of all sorts, they were 1% high and 2% for 50 bond lengths, and 1% high and 13% for 53 coordination numbers. No formation energy or thermal conductivity was compared. Magnetisations were compared almost only for alloys rich in Fe, Co and Ni. The spins start parallel, so a dilute alloy can keep a moment here and really be no ferromagnet, as Co₄₅Y₅₅ did, with 0.12 T. Moduli for which DFT relaxed the atoms under strain, as here, weren't compared with measurements. In those that were, a learned potential proposed how the atoms shift, which relaxes them less fully, and so gives stiffer values. So this record's method is probably further below measured moduli, on average, than that comparison shows.", "properties": {"density": {"bar": "missed, with an error in a change of 9%, against a bar of 5.5% and 80% for predicting no change", "least_change_taken_as_resolved": "10%"}, "Young's modulus": {"bar": "unchecked", "least_change_taken_as_resolved": "22%"}}}, "atoms_in_the_cell": {"W": 50, "Zr": 50}, "density_g_per_cm3": 11.51, "youngs_modulus_gpa": 93.03, "mean_coordination": 12.64, "mean_bond_length_angstrom": 3.059, "formation_energy_ev_per_atom": 0.24, "bulk_modulus_gpa": 144.812, "shear_modulus_gpa": 33.394, "failures": [], "structure_from_the_learned_potential": {"cubic_cell_side_angstrom": 12.572, "positions_angstrom": {"W": [[2.808, 6.474, 3.092], [8.7, 5.082, 11.988], [9.898, 9.593, 12.102], [10.696, 7.718, 7.816], [3.996, 0.191, 12.111], [5.886, 0.978, 1.361], [11.416, 1.647, 0.564], [7.485, 10.114, 5.27], [0.908, 10.416, 1.954], [0.721, 11.435, 7.208], [8.775, 11.669, 7.157], [3.037, 9.995, 7.094], [3.3, 11.87, 2.043], [3.106, 1.936, 1.354], [8.864, 1.063, 1.302], [0.667, 8.728, 6.408], [9.497, 0.704, 9.079], [1.548, 6.103, 5.372], [3.163, 9.19, 2.588], [9.708, 4.649, 4.31], [9.918, 3.834, 1.547], [6.707, 0.258, 5.66], [7.966, 11.206, 0.442], [0.187, 6.068, 7.691], [12.12, 11.509, 4.398], [3.164, 8.276, 5.095], [0.612, 2.884, 1.785], [11.39, 6.722, 5.448], [4.899, 2.742, 12.009], [10.281, 7.049, 3.211], [0.588, 8.345, 3.79], [11.819, 7.875, 11.009], [5.553, 8.409, 6.468], [3.875, 9.145, 9.3], [11.52, 8.802, 1.63], [8.297, 8.914, 7.561], [7.21, 6.058, 10.097], [1.439, 1.367, 8.185], [10.089, 12.236, 11.607], [6.324, 8.307, 9.182], [9.187, 7.841, 10.001], [12.437, 10.206, 11.85], [5.87, 5.16, 12.254], [6.954, 11.852, 3.049], [7.008, 0.793, 8.289], [7.393, 4.519, 5.211], [5.729, 8.386, 3.682], [7.415, 3.108, 0.492], [1.025, 0.572, 2.786], [11.193, 0.275, 6.731]], "Zr": [[9.039, 2.213, 6.428], [6.369, 5.825, 7.536], [8.543, 9.145, 2.49], [5.412, 10.771, 10.836], [5.846, 10.893, 7.775], [4.244, 7.238, 11.086], [8.178, 10.623, 9.968], [12.162, 0.387, 9.905], [1.056, 0.019, 0.058], [1.299, 7.486, 0.674], [4.787, 10.795, 4.7], [7.258, 3.329, 9.684], [10.45, 9.58, 5.533], [7.274, 8.162, 12.165], [5.12, 3.937, 2.286], [11.823, 3.053, 8.582], [12.425, 5.462, 2.829], [1.944, 2.471, 10.972], [4.811, 7.163, 1.364], [3.223, 6.93, 7.702], [4.3, 4.482, 9.809], [12.106, 3.931, 5.742], [5.668, 2.871, 6.528], [10.195, 6.869, 0.45], [3.688, 0.398, 6.828], [12.152, 4.485, 12.282], [2.082, 11.061, 4.654], [4.541, 1.462, 9.439], [5.486, 10.301, 1.312], [9.487, 5.232, 7.33], [7.131, 0.717, 11.256], [1.043, 1.372, 5.482], [9.784, 2.559, 11.185], [1.105, 8.834, 9.249], [2.797, 9.948, 12.221], [2.789, 4.751, 0.459], [10.849, 11.628, 1.735], [10.976, 10.313, 8.894], [10.99, 1.97, 3.597], [4.425, 1.252, 3.939], [9.327, 12.253, 4.382], [1.429, 5.729, 10.191], [8.192, 7.236, 5.155], [4.807, 5.774, 4.969], [2.483, 11.721, 9.692], [2.406, 3.884, 7.263], [2.39, 3.709, 3.796], [10.744, 5.531, 9.933], [7.645, 2.379, 3.507], [7.633, 5.74, 2.295]]}}, "structure_relaxed_by_dft": {"cubic_cell_side_angstrom": 12.566, "positions_angstrom": {"W": [[2.723, 6.353, 3.073], [8.698, 5.047, 12.002], [9.837, 9.657, 12.071], [10.647, 7.75, 7.741], [4.08, 0.088, 12.129], [5.914, 1.05, 1.399], [11.404, 1.438, 0.484], [7.581, 10.193, 5.155], [0.914, 10.422, 2.052], [0.756, 11.398, 7.227], [8.83, 11.752, 7.127], [3.06, 9.953, 7.127], [3.428, 11.817, 2.094], [3.159, 1.898, 1.345], [8.871, 1.097, 1.264], [0.707, 8.702, 6.413], [9.497, 0.76, 9.074], [1.473, 6.052, 5.368], [3.142, 9.108, 2.638], [9.7, 4.649, 4.348], [9.913, 3.87, 1.523], [6.743, 0.338, 5.622], [7.869, 11.212, 0.463], [0.149, 6.077, 7.734], [12.186, 11.632, 4.377], [3.128, 8.207, 5.128], [0.594, 2.816, 1.547], [11.387, 6.768, 5.395], [4.876, 2.728, 12.003], [10.33, 7.026, 3.121], [0.609, 8.275, 3.742], [11.778, 7.947, 11.005], [5.618, 8.357, 6.396], [3.853, 9.075, 9.324], [11.509, 8.858, 1.548], [8.298, 9.055, 7.468], [7.164, 6.174, 10.206], [1.444, 1.315, 8.194], [10.069, 12.233, 11.581], [6.325, 8.387, 9.139], [9.167, 7.957, 9.905], [12.416, 10.254, 11.88], [5.844, 5.127, 12.254], [7.015, 12.014, 3.055], [6.998, 0.86, 8.271], [7.267, 4.74, 5.048], [5.58, 7.786, 3.842], [7.398, 3.144, 0.521], [1.199, 0.581, 2.847], [11.26, 0.314, 6.712]], "Zr": [[9.07, 2.312, 6.408], [6.45, 5.861, 7.567], [8.487, 9.135, 2.474], [5.439, 10.708, 10.898], [5.895, 10.923, 7.723], [4.246, 7.18, 11.078], [8.142, 10.731, 9.929], [12.172, 0.375, 9.909], [1.209, 12.533, 0.09], [1.173, 7.41, 0.705], [4.91, 10.684, 4.687], [7.299, 3.393, 9.65], [10.492, 9.684, 5.411], [7.22, 8.239, 12.154], [5.088, 4.004, 2.361], [11.81, 3.144, 8.638], [12.366, 5.317, 2.809], [1.941, 2.384, 10.983], [4.656, 7.09, 1.333], [3.184, 6.883, 7.757], [4.273, 4.413, 9.72], [12.027, 3.908, 5.838], [5.783, 2.944, 6.582], [10.129, 6.909, 0.39], [3.749, 0.391, 6.835], [12.044, 4.391, 12.189], [2.176, 11.088, 4.714], [4.543, 1.363, 9.465], [5.558, 10.101, 1.537], [9.532, 5.244, 7.244], [7.151, 0.8, 11.246], [1.083, 1.434, 5.524], [9.799, 2.583, 11.125], [1.088, 8.815, 9.286], [2.822, 9.835, 12.297], [2.723, 4.698, 0.433], [10.731, 11.545, 1.809], [10.964, 10.36, 8.838], [11.07, 2.023, 3.504], [4.424, 1.308, 3.999], [9.387, 12.427, 4.386], [1.438, 5.733, 10.191], [8.298, 7.31, 5.161], [4.493, 5.52, 5.17], [2.5, 11.631, 9.729], [2.353, 3.887, 7.274], [2.239, 3.598, 3.709], [10.611, 5.607, 9.909], [7.667, 2.49, 3.515], [7.637, 5.766, 2.321]]}}, "run_times": ["tight r²SCAN relaxation in our DFT code, 6 runs (100 atoms): 29 to 113 s each on 16 vCPUs (AMD EPYC, Intel Xeon).", "r²SCAN relaxations in our DFT code at a strain of each sign, 29 runs (100 atoms): 47 to 354 s each on 16 vCPUs (AMD EPYC, Intel Xeon)."]}